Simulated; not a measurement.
{"title": "Co-reactant's ligand exchange, on α-cristobalite SiO₂(101) with 4.9 single silanols per nm²: first SiH₂(NHtBu)₂ binds at O–H and loses NHtBu as tBuNH₂; and in this step H₂ replaces the grafted group's NHtBu with H, releasing tBuNH₂", "sort": "co-reactant's ligand exchange", "process": "Steps of this sort occur in a co-reactant's half-cycle of atomic layer deposition. These molecules and this surface are one of many combinations that were calculated for comparison, and need not be a working process.", "equation": "O–SiH₂(NHtBu)* + H₂ → O–SiH₃* + tBuNH₂", "notation": "A star marks what is bound to the surface. The atoms before a grafted atom count the surface's hydrogens that its ligands have taken, and it may be bonded to more. NHtBu is tert-butylamido.", "surface": "α-cristobalite SiO₂(101) with 4.9 single silanols per nm², carrying the product of O–H* + SiH₂(NHtBu)₂ → O–SiH₂(NHtBu)* + tBuNH₂. Its Si atom is bonded to one O of the face's own", "molecules": ["SiH₂(NHtBu)₂, bis(tert-butylamino)silane (BTBAS)", "H₂, hydrogen", "tBuNH₂, tert-butylamine"], "series": [{"series": "on α-cristobalite SiO₂(101) with 4.9 single silanols per nm²: first SiH₂L₂ binds at O–H and loses L as HL; and in this step H₂ replaces the grafted group's L with H, releasing HL", "what_changes": "the ligand L", "here": "NHtBu"}, {"series": "on α-cristobalite SiO₂(101) with 4.9 single silanols per nm²: first SiH₂(NHtBu)₂ binds at O–H and loses NHtBu as tBuNH₂; and in this step HY replaces the grafted group's NHtBu with Y, releasing tBuNH₂", "what_changes": "the molecule HY", "here": "H₂"}], "method": {"slab": "The slab was cut from the bulk crystal, with two sheets of tetrahedra. Its lowest layers are held at the bulk's places, and their cut bonds are capped with H. Its top was annealed with the learned potential PET-MAD-S 1.6, and r²SCAN+rVV10 then chose among several forms. The cell has r²SCAN+rVV10's own lattice constants. For this record DFT relaxed all but the 40 held atoms of the slab's 129 (Si₃₃C₄H₂₇NO₆₄), in a periodic cell of 12.86 by 12.86 Å at 99° (1.63 nm²) that is 27.5 Å high. Any DFT that went into making the slab beforehand, as for its lattice constants, was done in our DFT code, another plane-wave PAW code.", "dft": "Plane-wave PAW DFT in VASP 6.6.1, with a cutoff of 500 eV, the Γ point alone, Gaussian smearing of 0.01 eV and a dipole correction. Each gas is one molecule in a box, at the same cutoff. The PAW datasets are VASP's C_GW_new, H_GW, N_GW_new, O_GW_new and Si, whose projectors are applied in real space on slabs. Structures were converged on r²SCAN+rVV10's own forces, to 0.03 eV/Å unless a doubt says otherwise, by our optimiser, in which a learned potential only chooses the next point. Each energy is then a single point from a fresh start, with its total moment held at a whole number. Where a closed shell on a slab had orbitals that polarise easily, or a narrow gap, a start with opposed moments was tried too, and a triplet if that won, if the gap was narrow or, in r²SCAN+rVV10, if one atom had filled and empty levels close together. A molecule with a small gap was tried at other total moments. Other methods began from r²SCAN+rVV10's moments, and on a slab kept an open shell's total. The lowest state is given, and that search can miss a lower one. The values in HSE06-D3(BJ), rev-vdW-DF2 and RPBE are such single points on r²SCAN+rVV10's structures, and not those methods' own minima or saddles. RPBE has no dispersion term, so can put a state that dispersion binds, as it does a large adsorbed molecule, far too high. Short launches in RPBE start each run, seed its spins, and print the charges of r²SCAN+rVV10's orbitals, which they then hold still. Their energies and forces, of which VASP can warn, aren't used.", "search": "Paths were searched with the potential PET-MAD (PET-MAD-S 1.6, learned from r²SCAN without spin), with D3(BJ) added. From 1 choice of reacting atoms it relaxed 256 poses with the bonds half made, tried to climb from 17 of them to saddles, and drove the bonds from 20 other starts, and found 36 paths, repeats included. A second learned potential made 128 further searches for saddles and relaxed 200 poses of the adsorbed gas. 6 of the lowest paths were then tried in DFT. The record gives one that runs downhill from the gas if there is one, and otherwise the lowest, preferring those without side reactions. Each saddle has a negative curvature in DFT, and was followed down on both sides. A lower path, or another reaction altogether, may exist. Any barrier between the gas and the path's start wasn't searched for in DFT.", "clusters": "A value “on a cluster” is the slab's in HSE06-D3(BJ), plus the named method's less HSE06-D3(BJ)'s on C4H15NOSi, which is cut from each structure around the reacting atoms, with H on its 1 cut bonds. A gas is its own cluster. Those runs are PySCF's, all-electron and scalar-relativistic (X2C), with density fitting and no counterpoise correction. The functionals are in x2c-TZVPPall with added diffuse functions, and the VV10 and rVV10 terms are evaluated on densities that were converged without them. CCSD(T) is on restricted Hartree–Fock orbitals in x2c-TZVPPall, with a frozen core, and without the empty natural orbitals that MP2 and HSE06 hardly fill. MP2 adds those orbitals and the step to x2c-QZVPPall with diffuse functions, without extrapolating. Whatever the cluster leaves out, such as most of a molecule's binding by dispersion, stays the hybrid's. As a test of the cut, the change from r²SCAN+rVV10 to HSE06-D3(BJ) in the barrier differs by 0.02 eV between cluster and slab, or 1% of that value. In six other cases, ωB97M-V's values on a cluster lay a mean 0.07 eV (6%) from its values on the whole slab in our DFT code, mostly binding more, and 0.19 eV (25%) for one adsorption.", "zero_point_terms": "They are harmonic, from the vibrations of 9 atoms at and around the reacting bonds, with all the others held. Each is for r²SCAN+rVV10's own states, and needn't suit a method whose value is between others. None is given for a value whose free molecule isn't wholly among those atoms. DFT's are from central differences of 0.03 Å, which soften the turning of an X–H, so that a free H₂'s or HF's reads up to about 200i cm⁻¹. "}, "known_errors": ["This sort of step missed our check against measurements. Against 4 measured apparent activation energies, of silanes with silica's OH and of water with Al–CH₃, with zero-point terms added, r²SCAN+rVV10 was off by 0.27 eV on average (31% of their mean size), and too low in 2. On the same structures the error was 0.26 eV (30%) in HSE06-D3(BJ), 0.28 eV (33%) in rev-vdW-DF2, 0.48 eV (56%) in RPBE. Of 5 differences over 0.3 eV between those cases, r²SCAN+rVV10 had the right sign in 3, and was off by 0.45 eV (55%) on average. One reference was measured in supercritical CO₂, and one is our slope through two measured rates. No barrier of a metal precursor, or on a nitride, was checked. As a rough test of energies, one molecule's ligand exchanges in r²SCAN+rVV10 released this share of a whole cycle's measured heat, which includes the film's condensation: 72% for Al₂O₃. These checks, and any counts of repeated searches, are from calculations in our DFT code, another code. On our DFT code's structures for 81 cases, VASP's barriers and energies differed from that code's by a mean 0.016 eV in r²SCAN+rVV10 (1.4% of their mean size), by 0.009 eV or less in HSE06-D3(BJ) and RPBE (under 1%), and by 0.031 eV in rev-vdW-DF2 (3%). In the 38 quickest of 64 cases that were repeated whole, r²SCAN+rVV10's values differed by a median 0.013 eV (1%). But three of those searches ended with another path or site, and had values up to fourfold, or 1.5 eV, apart.", "In 97 random steps of this kind, searched with one potential, a second search with twice the tries found a path more than 0.1 eV lower, or one with no barrier, in 16, where barriers averaged 0.9 eV. Three slower ones hadn't ended, and neither search can find a mechanism that wasn't among its routes.", "In our DFT code, a finer k-mesh moved barriers and reaction energies by under 0.01 eV on average (under 1%), and by 0.17 eV at most.", "Energies are electronic ones, extrapolated to no smearing, with no zero-point, thermal or entropy terms and no spin–orbit coupling. They hold for this slab and coverage, and the slab's size wasn't varied for this case."], "doubts": ["Some of these results are doubtful; see the notes after them."], "reacting_bonds": {"site_and_mechanism": "at the grafted Si, with the molecule's hydrogen going straight to the NHtBu", "bonds_to_form": ["H131–N119", "Si112–H130"], "bonds_to_break": ["H130–H131"], "bonds_free_to_break_or_stay": ["Si112–N119"]}, "outcome": "One saddle was found on the path.", "values": [{"quantity": "barrier", "definition": "The energy of the saddle less that of the adsorbed complex. The path itself starts 0.34 eV above the latter, and no barrier between those two was calculated.", "eV": {"r²SCAN+rVV10": 1.62, "CCSD(T) on a cluster": 1.8, "HSE06-D3(BJ)": 1.58, "rev-vdW-DF2": 1.59, "RPBE": 1.72, "ωB97M-V on a cluster": 1.67}, "agreement": "The slab's 3 methods with dispersion span 0.04 eV, or 2% of r²SCAN+rVV10's value.", "zero_point_term_to_add_eV": {"r²SCAN+rVV10": 0.18}}, {"quantity": "saddle's energy from the gas", "definition": "The energy of the saddle less that of the reactants apart. It's negative where the saddle lies below the gas's level.", "eV": {"r²SCAN+rVV10": 1.55, "CCSD(T) on a cluster": 1.72, "HSE06-D3(BJ)": 1.49, "rev-vdW-DF2": 1.51, "RPBE": 1.77, "ωB97M-V on a cluster": 1.59}, "agreement": "The slab's 3 methods with dispersion agree on the sign, and span 0.06 eV, or 4% of r²SCAN+rVV10's value. RPBE, without dispersion, has the same sign as r²SCAN+rVV10.", "zero_point_term_to_add_eV": {"r²SCAN+rVV10": 0.22}}, {"quantity": "reverse barrier", "definition": "The energy of the saddle less that of the path's end.", "eV": {"r²SCAN+rVV10": 0.97, "CCSD(T) on a cluster": 1.16, "HSE06-D3(BJ)": 1.0, "rev-vdW-DF2": 0.9, "RPBE": 1.19, "ωB97M-V on a cluster": 1.06}, "agreement": "The slab's 3 methods with dispersion span 0.10 eV, or 10% of r²SCAN+rVV10's value.", "zero_point_term_to_add_eV": {"r²SCAN+rVV10": -0.01}}, {"quantity": "largest rise", "definition": "Each method's own largest rise from one state to a later one, between the reactants and the products, among the states that it calculated. In r²SCAN+rVV10 it's from the adsorbed complex to the saddle.", "eV": {"r²SCAN+rVV10": 1.62, "CCSD(T) on a cluster": 1.8, "HSE06-D3(BJ)": 1.58, "rev-vdW-DF2": 1.59, "RPBE": 1.77, "ωB97M-V on a cluster": 1.67}, "agreement": "The slab's 3 methods with dispersion span 0.04 eV, or 2% of r²SCAN+rVV10's value.", "zero_point_term_to_add_eV": {"r²SCAN+rVV10": 0.18}}, {"quantity": "adsorption energy", "definition": "The energy of the adsorbed complex less that of the reactants apart. It's negative where the gas binds, before it reacts. Only places near the reacting sites were searched.", "eV": {"r²SCAN+rVV10": -0.07, "CCSD(T) on a cluster": -0.08, "HSE06-D3(BJ)": -0.09, "rev-vdW-DF2": -0.07, "RPBE": 0.05, "ωB97M-V on a cluster": -0.08}, "agreement": "The slab's 3 methods with dispersion agree on the sign, and span 0.02 eV. RPBE, without dispersion, has the opposite sign to r²SCAN+rVV10.", "zero_point_term_to_add_eV": {"r²SCAN+rVV10": 0.04}}, {"quantity": "reaction energy", "definition": "The energy of the products apart less that of the reactants apart. It's negative where the step releases energy. The surface after was relaxed from this path's end, and may not be in its lowest form.", "eV": {"r²SCAN+rVV10": 1.1, "CCSD(T) on a cluster": 1.07, "HSE06-D3(BJ)": 1.01, "rev-vdW-DF2": 1.07, "RPBE": 0.3, "ωB97M-V on a cluster": 1.07}, "agreement": "The slab's 3 methods with dispersion agree on the sign, and span 0.09 eV, or 8% of r²SCAN+rVV10's value. RPBE, without dispersion, has the same sign as r²SCAN+rVV10."}, {"quantity": "reaction energy before anything leaves", "definition": "The energy of the path's end less that of the reactants apart.", "eV": {"r²SCAN+rVV10": 0.58, "CCSD(T) on a cluster": 0.56, "HSE06-D3(BJ)": 0.49, "rev-vdW-DF2": 0.61, "RPBE": 0.58, "ωB97M-V on a cluster": 0.53}, "agreement": "The slab's 3 methods with dispersion agree on the sign, and span 0.12 eV, or 21% of r²SCAN+rVV10's value. RPBE, without dispersion, has the same sign as r²SCAN+rVV10.", "zero_point_term_to_add_eV": {"r²SCAN+rVV10": 0.23}}, {"quantity": "desorption energy of what leaves", "definition": "The energy of the products apart less that of the path's end. It includes the surface's relaxation afterwards, and no barrier to it was searched for.", "eV": {"r²SCAN+rVV10": 0.53, "CCSD(T) on a cluster": 0.51, "HSE06-D3(BJ)": 0.53, "rev-vdW-DF2": 0.46, "RPBE": -0.28, "ωB97M-V on a cluster": 0.54}, "agreement": "The slab's 3 methods with dispersion agree on the sign, and span 0.07 eV, or 13% of r²SCAN+rVV10's value. RPBE, without dispersion, has the opposite sign to r²SCAN+rVV10."}], "rate_constants": {"about": "log₁₀ of rates in s⁻¹ over one saddle at one site, by harmonic transition-state theory. Each takes its method's energies, and r²SCAN+rVV10's quantum vibrations of the atoms that the zero-point terms cover, with those under 50 cm⁻¹ raised to that. The spread is that of the methods with dispersion. It isn't the whole error, since tunnelling, other paths, anharmonic motion and the other atoms' entropy are left out. None is given where a barrier is too low for the theory, or from a molecule that the method binds by under 3kT. They haven't been checked against measurements, and aren't rates of growth or etching.", "tables": [{"of": "From the gas over the saddle. It's for a free site and an ideal gas at 1 Torr, and holds while adsorbed molecules mostly desorb again. None is given where they would mostly fill the site.", "rates": [{"celsius": 100, "log10_per_second": {"r²SCAN+rVV10": -19.8, "CCSD(T) on a cluster": -22.1, "HSE06-D3(BJ)": -19.0, "rev-vdW-DF2": -19.3, "RPBE": -22.8, "ωB97M-V on a cluster": -20.4}, "spread_in_decades": 3.1}, {"celsius": 200, "log10_per_second": {"r²SCAN+rVV10": -15.0, "CCSD(T) on a cluster": -16.8, "HSE06-D3(BJ)": -14.4, "rev-vdW-DF2": -14.6, "RPBE": -17.3, "ωB97M-V on a cluster": -15.5}, "spread_in_decades": 2.4}, {"celsius": 300, "log10_per_second": {"r²SCAN+rVV10": -11.9, "CCSD(T) on a cluster": -13.3, "HSE06-D3(BJ)": -11.4, "rev-vdW-DF2": -11.6, "RPBE": -13.8, "ωB97M-V on a cluster": -12.3}, "spread_in_decades": 1.9}, {"celsius": 400, "log10_per_second": {"r²SCAN+rVV10": -9.7, "CCSD(T) on a cluster": -10.9, "HSE06-D3(BJ)": -9.2, "rev-vdW-DF2": -9.4, "RPBE": -11.3, "ωB97M-V on a cluster": -10.0}, "spread_in_decades": 1.7}]}, {"of": "Backwards from the path's end over the saddle. The molecule can desorb instead, so this doesn't rank gases by how readily they react.", "rates": [{"celsius": 100, "log10_per_second": {"r²SCAN+rVV10": -1.4, "CCSD(T) on a cluster": -4.0, "HSE06-D3(BJ)": -1.9, "rev-vdW-DF2": -0.5, "RPBE": null, "ωB97M-V on a cluster": -2.6}, "spread_in_decades": 3.5}, {"celsius": 200, "log10_per_second": {"r²SCAN+rVV10": 1.2, "CCSD(T) on a cluster": -0.8, "HSE06-D3(BJ)": 0.9, "rev-vdW-DF2": 1.9, "RPBE": null, "ωB97M-V on a cluster": 0.3}, "spread_in_decades": 2.7}, {"celsius": 300, "log10_per_second": {"r²SCAN+rVV10": 2.9, "CCSD(T) on a cluster": 1.3, "HSE06-D3(BJ)": 2.6, "rev-vdW-DF2": 3.5, "RPBE": null, "ωB97M-V on a cluster": 2.2}, "spread_in_decades": 2.2}, {"celsius": 400, "log10_per_second": {"r²SCAN+rVV10": 4.1, "CCSD(T) on a cluster": 2.7, "HSE06-D3(BJ)": 3.9, "rev-vdW-DF2": 4.6, "RPBE": null, "ωB97M-V on a cluster": 3.5}, "spread_in_decades": 1.9}]}]}, "notes": ["A separate search over sites and conformers found no product of this equation alone that lies more than 0.05 eV below this path's.", "HSE06-D3(BJ)'s exact exchange is on VASP's coarser grid (PRECFOCK = Fast). "], "states": {"about": "All of these are r²SCAN+rVV10's, unless a key names another method. An atom's number is its place in the cell, and a bonded neighbour is any atom within about 1.3 times the sum of the covalent radii, which at a saddle can be a mere contact. Energies count from the surface before the step, with any arriving gas far away. An imaginary wavenumber is from DFT's curvature along a direction that the optimiser's model gave, so its size is roughly a lower limit. Stiff vibrations are the harmonic ones above 1300 cm⁻¹, of the atoms around the reacting bonds alone. A slab's gap and edges are those of the whole thin slab at its k-points, surface states and underside included, so they aren't the material's own. Where a molecule has no bound empty level, its LUMO is a state of its box. The dipole is the whole cell's, and is positive where its positive end is on top. Bader's charges are from VASP's smooth valence density, in basins that critic2 found, and in tests lay up to 0.23 e from those of our DFT code (about 6% of Si's, and 10% of H's). ", "in_order": [{"state": "the surface before the step", "is": "a minimum", "lengths_Å": {"Si112–N119": 1.74}, "stiff_vibrations_per_cm": [1390, 2215, 2222, 3390], "bonded_neighbours_Å": {"Si112": "H113 1.48, H114 1.48, O104 1.63, N119 1.74", "N119": "H129 1.02, C116 1.49, Si112 1.74"}, "bader_charges_e": {"Si112": 2.89, "N119": -1.57}, "gap_eV": {"r²SCAN+rVV10": 5.27, "HSE06-D3(BJ)": 6.1}, "band_edges_from_the_vacuum_eV": {"r²SCAN+rVV10": {"highest_filled": -6.45, "lowest_empty": -1.18}, "HSE06-D3(BJ)": {"highest_filled": -7.13, "lowest_empty": -1.03}}, "dipole_e_Å": 0.26}, {"state": "the arriving gas", "is": "a molecule of H₂", "lengths_Å": {"H130–H131": 0.74}, "stiff_vibrations_per_cm": [4388], "bonded_neighbours_Å": {"H130": "H131 0.74", "H131": "H130 0.74"}, "bader_charges_e": {"H130": 0.0, "H131": 0.0}, "homo_lumo_gap_eV": {"r²SCAN+rVV10": 10.86, "HSE06-D3(BJ)": 11.46}}, {"state": "the adsorbed complex", "is": "a minimum off the path, the lowest that was found with the gas whole, which may lie at another site", "energy_eV": -0.07, "lengths_Å": {"H130–H131": 0.75, "H130–Si81": 3.4, "H131–O86": 2.88}, "stiff_vibrations_per_cm": [1391, 2214, 2226, 3391, 4346], "bonded_neighbours_Å": {"Si81": "O104 1.61, O85 1.61, O78 1.62, O57 1.62", "O86": "Si82 1.62, Si62 1.62", "H130": "H131 0.75", "H131": "H130 0.75"}, "bader_charges_e": {"Si81": 3.25, "O86": -1.62, "H130": -0.03, "H131": 0.03, "sum over the atoms from the gas": 0.0}, "gap_eV": {"r²SCAN+rVV10": 5.28, "HSE06-D3(BJ)": 6.12}, "dipole_e_Å": 0.26}, {"state": "the path's start", "is": "a minimum", "energy_eV": 0.27, "lengths_Å": {"H131–N119": 5.0, "Si112–H130": 4.61, "H130–H131": 0.75, "Si112–N119": 1.75}}, {"state": "the saddle", "is": "a saddle", "energy_eV": 1.55, "lengths_Å": {"H131–N119": 1.03, "Si112–H130": 2.33, "H130–H131": 1.8, "Si112–N119": 1.88}, "angles_deg": {"H130–H131–N119": 120, "Si112–N119–H131": 101, "H131–H130–Si112": 67, "N119–Si112–H130": 72}, "stiff_vibrations_per_cm": [1578, 2211, 2318, 3227, 3366], "bonded_neighbours_Å": {"Si112": "H114 1.46, H113 1.48, O104 1.62, N119 1.88", "N119": "H129 1.03, H131 1.03, C116 1.53, Si112 1.88", "H130": "none", "H131": "N119 1.03"}, "bader_charges_e": {"Si112": 2.84, "N119": -1.44, "H130": -0.55, "H131": 0.51}, "gap_eV": {"r²SCAN+rVV10": 4.51, "HSE06-D3(BJ)": 5.11}, "dipole_e_Å": 0.55}, {"state": "the path's end", "is": "a minimum", "energy_eV": 0.58, "lengths_Å": {"H131–N119": 1.02, "Si112–H130": 1.48, "H130–H131": 2.9, "Si112–N119": 3.19}, "stiff_vibrations_per_cm": [1631, 2185, 2237, 2254, 3427, 3501], "bonded_neighbours_Å": {"Si112": "H113 1.48, H130 1.48, H114 1.49, O104 1.64", "N119": "H129 1.02, H131 1.02, C116 1.48", "H130": "Si112 1.48", "H131": "N119 1.02"}, "bader_charges_e": {"Si112": 2.78, "N119": -1.18, "H130": -0.66, "H131": 0.4}, "gap_eV": {"r²SCAN+rVV10": 4.46, "HSE06-D3(BJ)": 5.37}, "dipole_e_Å": 0.03}, {"state": "the surface after the step", "is": "a minimum", "lengths_Å": {"Si112–H130": 1.49}, "stiff_vibrations_per_cm": [2189, 2226, 2242], "bonded_neighbours_Å": {"Si112": "H113 1.48, H114 1.48, H130 1.49, O104 1.63", "H130": "Si112 1.49"}, "bader_charges_e": {"Si112": 2.77, "H130": -0.66}, "gap_eV": {"r²SCAN+rVV10": 6.6, "HSE06-D3(BJ)": 7.51}, "band_edges_from_the_vacuum_eV": {"r²SCAN+rVV10": {"highest_filled": -7.99, "lowest_empty": -1.39}, "HSE06-D3(BJ)": {"highest_filled": -8.77, "lowest_empty": -1.25}}, "dipole_e_Å": 0.1}, {"state": "the leaving gas", "is": "a molecule of C₄H₁₁N", "lengths_Å": {"H131–N119": 1.02}, "stiff_vibrations_per_cm": [1638, 3436, 3517], "bonded_neighbours_Å": {"N119": "H131 1.02, H129 1.02, C116 1.47", "H131": "N119 1.02"}, "bader_charges_e": {"N119": -1.18, "H131": 0.4}, "homo_lumo_gap_eV": {"r²SCAN+rVV10": 5.46, "HSE06-D3(BJ)": 5.93}}]}, "structures": {"about": "Positions in Å of the reacting groups and the atoms that hold them, with the vacuum along +z. The slab is periodic in its plane, so two bonded atoms may be printed a cell apart. The minima and saddles are r²SCAN+rVV10's.", "the path's start": "O104 4.78 11.80 14.28; Si112 4.18 12.42 15.67; H113 5.21 12.25 16.72; H114 3.00 11.61 16.07; C115 5.35 15.34 16.86; C116 3.87 15.05 16.58; C117 3.18 16.36 16.21; C118 3.19 14.45 17.81; N119 3.72 14.09 15.45; H120 5.45 16.05 17.68; H121 5.89 14.43 17.13; H122 5.82 15.77 15.97; H123 2.11 16.22 16.06; H124 3.32 17.10 17.01; H125 3.60 16.78 15.29; H126 3.23 15.15 18.65; H127 3.69 13.53 18.14; H128 2.15 14.22 17.60; H129 4.12 14.49 14.61; H130 -0.42 12.43 15.36; H131 -1.00 12.48 15.83", "the saddle": "O104 4.79 11.87 14.24; Si112 4.50 12.64 15.64; H113 5.79 12.66 16.37; H114 3.49 12.08 16.54; C115 5.91 15.64 16.81; C116 4.45 15.50 16.41; C117 3.91 16.82 15.86; C118 3.59 15.00 17.56; N119 4.35 14.47 15.29; H120 6.00 16.41 17.58; H121 6.32 14.71 17.20; H122 6.51 15.97 15.95; H123 2.87 16.72 15.54; H124 3.96 17.58 16.64; H125 4.51 17.17 15.02; H126 3.56 15.76 18.35; H127 3.99 14.08 18.00; H128 2.56 14.82 17.23; H129 5.01 14.73 14.55; H130 2.39 13.04 14.76; H131 3.41 14.52 14.86", "the path's end": "O104 4.88 11.69 14.26; Si112 4.04 11.79 15.66; H113 4.92 12.19 16.78; H114 3.52 10.42 15.92; C115 5.76 15.64 17.19; C116 4.48 15.77 16.36; C117 4.26 17.23 15.95; C118 3.28 15.28 17.17; N119 4.63 14.88 15.18; H120 5.68 16.23 18.11; H121 5.94 14.60 17.45; H122 6.62 16.01 16.62; H123 3.34 17.33 15.37; H124 4.16 17.87 16.83; H125 5.09 17.59 15.35; H126 3.11 15.93 18.03; H127 3.44 14.26 17.53; H128 2.37 15.30 16.56; H129 5.53 15.07 14.74; H130 2.87 12.69 15.58; H131 3.94 15.15 14.48"}, "notes_on_the_results": {"doubts": ["Another proposed path, which might be lower, came to nothing in DFT. It reacted in another way first."]}, "run_times": ["search for the lowest product with the learned potential PET-MAD and D3(BJ), 2 runs (131 to 145 atoms): 587 to 955 s each on 16 vCPUs (AMD EPYC).", "first guesses at the step's saddles with the learned potential PET-MAD and D3(BJ), 2 runs (131 to 145 atoms): 414 to 638 s each on 16 vCPUs (AMD EPYC, Intel Xeon).", "relaxations with a learned potential, and not DFT, 3 runs (115 to 131 atoms): 18 to 52 s each on one shared H100.", "checks of the proposed structures with the learned potential PET-MAD and D3(BJ), 3 runs (131 to 145 atoms): 55 to 305 s each on 8 vCPUs (AMD EPYC, Intel Xeon).", "search for the step's paths with the learned potential PET-MAD and D3(BJ) (131 atoms): 3,654 s on 16 vCPUs (AMD EPYC).", "searches for saddles and their ends with a learned potential, and not DFT, 3 runs (131 atoms): 5 to 80 s each on one shared H100.", "single points of a molecule or a capped cluster in HSE06-D3(BJ), ωB97M-V, r²SCAN+rVV10, in a triple-zeta basis, in PySCF, 7 runs (2 to 22 atoms): 5 to 142 s each on 8 vCPUs (AMD EPYC, Intel Xeon).", "CCSD(T) of a molecule or a capped cluster in a triple-zeta basis, with MP2 in a quadruple-zeta one, in PySCF, 4 runs (20 to 22 atoms): 230 to 540 s each on 16 vCPUs (AMD EPYC, Intel Xeon).", "CCSD(T) of a molecule or a capped cluster in a triple-zeta basis, with MP2 in a quadruple-zeta one, in PySCF, 3 runs (2 to 16 atoms): 5 to 75 s each on 8 vCPUs (AMD EPYC, Intel Xeon)."]}